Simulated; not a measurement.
{"formula": "Na2LiAuSe2", "space_group": "Ibam", "property": "refractive index and optical absorption", "method": {"name": "r²SCAN by independent particles, moved to HSE06's gap, without excitons, local fields, phonons or spin–orbit coupling", "program": "dft", "known_error": "In our tests on 54 crystals with direct gaps over 1.2 eV, it missed the refractive index measured below the gap by 3% on average, while Abbe numbers were about a quarter too high, and absorption near the edge was often only half the measured."}, "notes": ["If p, d or f levels of Au form a band edge, spin–orbit coupling mixes them, which can brighten a weak or forbidden transition, though not one that parity forbids, and can shrink the spread between polarisations.", "The onsets share the error of HSE06's gap. In our tests on 150 semiconductors to which it gave 1 to 4 eV, HSE06 missed the measured gap by 0.3 eV on average, and was up to about 1 eV too narrow in ionic ones.", "Coordinates of k are in the reciprocal axes of the conventional cell.", "The remaining notes are on the crystal's structure and ground state.", "The gap in r²SCAN is typically 20 to 30% too narrow, by our tests."], "caution": "Some of these results are doubtful; see the notes after them.", "structure": {"cell": {"a": 6.593, "b": 12.074, "c": 7.092}, "sites": [["Na", "8g", 0, 0.2827, 0.25], ["Li", "4a", 0, 0, 0.25], ["Au", "4d", 0.5, 0, 0], ["Se", "8j", 0.2025, 0.1218, 0]], "relaxed_in": "r²SCAN", "starting_structure": "a calculated one, made by putting other elements into a structure from the Materials Project or the Crystallography Open Database and relaxing it with the learned potential PET-OMat"}, "values": {"refractive_index_at_long_wavelengths": 2.18, "electronic_permittivity": 4.75, "refractive_index_at_589_nm": 2.3, "refractive_index_at_589_nm_by_polarisation": {"along a": 2.41, "along b": 2.29, "along c": 2.19}, "birefringence_at_long_wavelengths": 0.19, "birefringence_at_589_nm": 0.22, "abbe_number": 13, "onset_of_direct_absorption_at_1_per_μm_eV": 3.65, "onset_above_band_gap_eV": 0.61, "onset_of_direct_absorption_at_10_per_μm_eV": 3.82, "direct_absorption_at_589_nm_per_μm": 0, "efficiency_of_an_ideal_solar_cell_0.5_μm_thick_by_direct_absorption_percent": 0.7}, "ground_state": {"method": "r²SCAN", "program": "dft", "energy_above_hull_meV_per_atom": 24, "magnetic_order": "none"}, "notes_on_the_results": {"notes": ["Every transition is moved up by 0.56 eV, which makes the least direct gap 3.54 eV, as in HSE06. The band gap in HSE06 is 3.04 eV, and without phonons nothing is absorbed between the two.", "The transition across r²SCAN's least direct gap, at a point near k = (0, 0.17, 0), is weak: its Kane energy 2|p|²/m is 0.52 eV, as a mean over polarisations (0.00 along a, 0.00 along b and 1.6 along c). The first transition at that point whose mean Kane energy is 1 eV or more lies 0.29 eV higher.", "Some polarisation reaches 1 per μm at 3.55 eV, and at 3.73 eV all of them do, a spread of 0.18 eV. By axis, it is first reached at 3.73 eV along a, 3.72 eV along b and 3.55 eV along c.", "Up to 11 eV, the mean ε₂, smoothed by 0.1 eV, has peaks of 9.4 at 5.5 eV and 4.8 at 7.5 eV.", "Sunlight (AM1.5G) offers 1.6 mA/cm² above the band gap of 3.04 eV, of which a film 500 nm thick on a mirror, with no reflection at its front, absorbs 0.3 by direct transitions. With only the radiative loss of a perfect absorber with that gap, a film's efficiency would be 0.7%. With so indirect a gap a real film also absorbs with a phonon's help, as silicon does, and could be far more efficient.", "Spin–orbit coupling, which is left out, narrows the least direct gap by 0.11 eV, and may move the onsets by as much."]}, "run_times": {"this_property": ["HSE06 single point with band energies (12 atoms, 32 k-points, bands at 6 k-points): 32 s on 16 vCPUs (Intel Xeon).", "r²SCAN single point with independent-particle optics (12 atoms, 72 k-points, 36-point k-mesh for the optics, 125 bands, k·p interpolation between the k-points): 1.8 min on 4 vCPUs (Intel Xeon).", "r²SCAN single point with independent-particle optics (12 atoms, 72 k-points, 1 k-point for the optics, 24 empty bands): 17 s on 4 vCPUs (Intel Xeon).", "Together these used 17 vCPU-minutes."]}}